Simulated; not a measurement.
{"formula": "Sc2V3Si4", "space_group": "P2_1/c", "property": "magnetic moments under pressure", "method": {"name": "r²SCAN, from cells of slightly less and more volume with the shape and atoms relaxed, at 0 K", "program": "dft", "known_error": "In our tests of r²SCAN on three strongly magnetic metals, the net moment's fall with pressure was within 12% of the measured one in two of them, but three times too small in YFe₂, and in 29 crystals whose d ln m/d ln V was 1 or more, another meta-GGA found no magnetic order in half, and typically differed by a factor of two in the rest."}, "caution": "The crystal's structure or ground state is in some doubt; see the notes after the results.", "structure": {"cell": {"a": 6.608, "b": 6.601, "c": 6.487, "beta": 109.39}, "sites": [["Sc", "4e", 0.3123, 0.1688, 0.4396], ["V", "2a", 0, 0, 0], ["V", "4e", 0.2438, 0.6752, 0.2529], ["Si", "4e", 0.0058, 0.1285, 0.6311], ["Si", "4e", 0.4167, 0.5386, 0.6362]], "relaxed_in": "r²SCAN", "starting_structure": "a calculated one from the Alexandria database"}, "values": {"log_moment_slope_with_log_volume": 20.8, "hydrostatic_bulk_modulus_GPa": 137}, "ground_state": {"method": "r²SCAN", "program": "dft", "energy_above_hull_meV_per_atom": 0, "magnetic_order": "antiferromagnetic"}, "notes_on_the_results": {"notes": ["With 2% less and more volume (steps of 0.02 in ln V), and the shape and atoms relaxed, in the same magnetic order, the pressure changes by +2.89 and −2.61 GPa, which is a bulk modulus of 137 GPa. Each 1% of volume changes a by 0.35%, b by 0.35% and c by 0.30%, and the angles too.", "The integral of the spin density's size, which is 0.18 μB per atom, changes by −47.23% when squeezed and by +36.09% when stretched, so d ln m/d ln V is 20.83.", "The remaining notes are on the crystal's structure and ground state.", "DFT often gives a metal weak moments that the real one lacks, so this one's may not be real."]}, "run_times": {"this_property": ["r²SCAN relaxation in a fixed cell, 8 runs (36 atoms, 180 k-points, spin-polarised): from 67 s (1 step) to 3.5 min (4 steps) on 16 vCPUs (Intel Xeon), summing to 19 min."]}}